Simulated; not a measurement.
{"material": "amorphous Ta₇₀Zr₃₀ oxide", "nominal_atomic_percent": {"O": 70.15, "Ta": 20.9, "Zr": 8.96}, "how_its_cells_were_made": "The learned potential PET-MAD-S 1.6 cooled 6 melts of about 100 atoms (starting temperature 4100 to 4500 K) at 91 to 99 K/ps, with its pressure corrected to DFT's, to 45% of their starting temperature, and then to 300 K in a few ps. VASP, in r²SCAN+rVV10 without spin, then relaxed each glass's atoms and volume at 0 K. Springs kept the hot anions from pairing. So fast a quench leaves more disorder than a real glass has, and the composition may really crystallise or unmix.", "cell": "Number 5 of 6. One cell's values scatter about the glass's.", "atoms_in_the_cell": {"O": 68, "Ta": 20, "Zr": 9}, "structure": {"method": "A learned potential's quench, last relaxed in r²SCAN+rVV10 by our DFT code.", "cubic_cell_side_angstrom": 10.866, "positions_angstrom": {"O": [[10.67, 7.38, 10.8], [7.2, 9.04, 2.58], [1.55, 6.43, 8.24], [3.93, 5.47, 4.42], [7.22, 8.54, 0.12], [0.9, 8.99, 8.69], [7.01, 4.33, 3.75], [0.28, 3.88, 8.77], [5.67, 1.74, 8.19], [2.76, 2.24, 8.73], [7.56, 6.05, 0.55], [4.84, 9.66, 3.72], [6.57, 6.65, 3.16], [7.1, 5.53, 6.25], [8.1, 3.42, 1.73], [7.33, 3.48, 9.96], [1.09, 0.47, 10.39], [10.24, 9.67, 1.57], [6.23, 9.2, 7.93], [0.47, 2.52, 5.81], [4.98, 4.52, 8.64], [9.69, 6.1, 8.73], [2.3, 2.59, 0.91], [4.52, 2.17, 10.75], [4.25, 10.49, 6.28], [1.13, 6.23, 2.18], [6.77, 10.14, 5.44], [2.51, 3.91, 6.77], [5.77, 2.51, 2.2], [3.77, 10.59, 9.4], [8.92, 2.61, 4.4], [3.0, 4.49, 2.46], [3.32, 1.81, 5.75], [8.02, 8.03, 5.54], [2.97, 0.18, 1.26], [1.82, 5.06, 10.78], [0.28, 0.55, 3.96], [5.97, 1.42, 4.45], [5.24, 4.68, 0.8], [2.68, 10.64, 3.62], [6.92, 0.44, 10.73], [1.16, 2.97, 3.42], [5.14, 6.82, 10.39], [9.71, 4.95, 5.85], [7.96, 0.46, 7.94], [10.66, 2.34, 1.31], [7.25, 6.32, 8.81], [10.13, 4.72, 0.22], [9.41, 7.17, 2.53], [9.15, 1.74, 9.86], [2.41, 7.36, 5.41], [5.43, 7.37, 5.22], [9.48, 10.42, 6.02], [3.54, 2.06, 3.26], [1.73, 8.86, 0.81], [9.37, 9.61, 10.16], [3.79, 7.38, 2.5], [5.05, 3.83, 5.68], [1.5, 8.35, 3.27], [8.71, 8.36, 7.99], [8.05, 0.83, 2.39], [10.06, 4.63, 2.93], [3.39, 8.2, 7.74], [4.72, 9.23, 1.07], [1.36, 5.07, 4.57], [1.38, 9.77, 6.14], [0.56, 1.0, 7.67], [10.66, 7.41, 6.41]], "Ta": [[6.14, 5.27, 9.89], [6.55, 8.61, 4.34], [10.39, 3.8, 4.6], [4.44, 9.63, 7.89], [1.45, 7.95, 6.93], [2.41, 6.51, 3.72], [7.89, 9.74, 6.94], [2.99, 1.11, 10.4], [0.14, 7.92, 1.96], [4.26, 3.26, 1.47], [0.25, 0.33, 5.84], [3.26, 9.29, 2.23], [7.31, 2.24, 3.32], [0.54, 5.7, 9.57], [5.88, 5.47, 4.89], [0.42, 9.59, 10.32], [4.26, 0.56, 4.56], [7.22, 1.57, 9.33], [9.27, 3.06, 0.3], [1.23, 2.77, 7.67]], "Zr": [[2.92, 3.63, 4.63], [8.19, 5.48, 2.37], [5.75, 7.52, 1.23], [4.4, 3.07, 7.43], [8.61, 7.55, 9.88], [1.51, 1.2, 2.53], [8.79, 6.51, 6.87], [8.15, 10.11, 1.09], [1.02, 4.22, 1.6]]}}, "density": {"method": "The volume that VASP's r²SCAN+rVV10 gave after the learned potential's quench.", "known_error": "It was 4% from the measured density (root mean square) in 45 oxide glasses and dense films.", "g_per_cm3": 7.15}, "thermal_conductivity": {"method": "Calculated by the harmonic theory of Allen and Feldman, in r²SCAN+rVV10 without spin, by our plane-wave PAW DFT code. That relaxed the cell's atoms again at its volume, to 0.003 eV/Å, and found its force constants by perturbation theory, at 500 eV and Γ. They were interpolated to 4×4×4 wavevectors, with the long-ranged forces of the Born charges. A mode's diffusivity sums its couplings to the others by the heat flux, and we gave that sum's delta function a Gaussian's standard deviation of 1.2 meV, which is four spacings of the lower half of the modes. The modes have Bose–Einstein statistics, and the structure is frozen at every temperature. Anharmonicity, the long free paths of sound waves, any electrons' heat and a film's interfaces are left out.", "known_error": "It usually reads low, and it failed its check on films. For about 55 bulk oxide glasses at room temperature, it gave a median 0.8 of the measured value, and 0.65 to 1.1 for eight in ten. About a quarter of those were measured as diffusivities, which we multiplied by our own heat capacities. For 19 oxide and nitride films the median was 0.8 too, but that range was 0.5 to 1.6, and it predicted the changes between one laboratory's films no better than assuming none. In–Zn and In–Ga–Zn oxides read 0.45 to 0.75, and no oxide of Hf or Zr could be checked. Other temperatures are nearly unchecked, and the cold values can be much lower still, as Si₃N₄'s was at 100 K.", "at_300_k_w_per_m_k": 0.751, "along_x_y_and_z_at_300_k_w_per_m_k": [0.733, 0.774, 0.745], "by_temperature_w_per_m_k": {"100 K": 0.38, "150 K": 0.52, "200 K": 0.622, "250 K": 0.696, "300 K": 0.751, "400 K": 0.822, "500 K": 0.862, "600 K": 0.887}}, "dielectric_response": {"method": "Perturbation theory in r²SCAN+rVV10 by our DFT code, on a shifted 2×2×2 mesh, with the ions' part from the harmonic modes at Γ. One soft mode can dominate that part in a cell.", "known_error": "These weren't themselves checked against measurements. In 356 oxide cells both constants were a median 2% above those of a method in VASP, whose static constant erred by about 25% against measured oxides. That one was 1.6 to 1.8 times too high for five of nine films with much La or Zr, and only 0.4 to 0.6 of the four highest measured constants, those of Nb₂O₅, SrTa₂O₆, LaLuO₃ and a bismuth borate.", "electronic_dielectric_constant": 4.5, "static_dielectric_constant": 21.1, "mean_born_charges_e": {"O": -2.52, "Ta": 6.17, "Zr": 5.36}}, "run_times": ["r²SCAN+rVV10 relaxation, perturbation theory with a field and Allen–Feldman sums in our DFT code (97 atoms): 531 s on 16 vCPUs (AMD EPYC)."]}